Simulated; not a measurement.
{"formula": "HgGeSe", "space_group": "Pmn2_1", "property": "surface energy and band edges", "of": {"face": "(0 2 1)", "terminations": ["Hg, with Se at 1.39 Å beneath it as cut", "Hg, with Se at 0.11 Å and Ge at 1.67 Å beneath it as cut"]}, "method": {"name": "r²SCAN+rVV10 on a slab", "program": "dft"}, "notes": ["The cut isn't flat, but goes round some atoms.", "The cut breaks 8.0 Hg–Se (3.39 Å) and 2.0 Ge–Se (2.58 Å) bonds per nm², besides 11.9 Hg–Hg (3.45 Å) and 2.0 Ge–Se (3.25 Å) contacts, for the two new faces together.", "The slab's two sides differ, so its energy and stress are their means, and any pair of numbers is in the order of the terminations.", "The slab is bare and stoichiometric. A learned potential (PET-OMat) chose its cut.", "The values leave out spin–orbit coupling."], "caution": "Some of these results are doubtful; see the notes after them.", "structure": {"cell": {"a": 3.644, "b": 7.457, "c": 5.806}, "sites": [["Hg", "2a", 0, 0.0284, 0], ["Ge", "2a", 0, 0.6318, 0.353], ["Se", "2a", 0, 0.6026, 0.7954]], "relaxed_in": "r²SCAN+rVV10", "starting_structure": "a calculated one from the Alexandria database", "slab": {"atoms": 42, "thickness_A": 22.0, "surface_cell": {"a": 3.64, "b": 13.8, "gamma": 90.0}}}, "values": {"mean_surface_energy_J_per_m2": null, "ionisation_energy_eV": null, "electron_affinity_eV": null}, "ground_state": {"method": "r²SCAN+rVV10", "program": "dft", "energy_above_hull_meV_per_atom": 83, "magnetic_order": "none"}, "notes_on_the_results": {"notes": ["As cut, the slab seems to have an electric field inside, from a polar cut or from charge that passes between its sides, and it wasn't relaxed. Another termination of this face needn't have one. Such a field tilts a slab's levels, and makes its energy depend on its thickness. So its figures are unreliable, and none is given as a value.", "The remaining notes are on the crystal's structure and ground state.", "The crystal's relaxation moved far from the starting structure.", "Another structure of this formula, one from Alexandria in space group P2_1/m, lies 12 meV per atom below the crystal.", "In r²SCAN+rVV10, a gap as narrow as this crystal's is often half the real one, or less."], "on_the_method": {"known_error": "None applies, since it gives no value."}}, "run_times": {"this_property": ["The learned potential PET-OMat, first guess at the structure, which DFT may not use (6 atoms): 15 s on 4 vCPUs (AMD EPYC).", "The learned potential PET-OMat, screening and relaxations of candidate slabs, 5 runs (at most 128 atoms): from 44 s (1 face) to 4.3 min (12 faces) on 16 vCPUs (AMD EPYC), summing to 7.8 min.", "r²SCAN+rVV10 single point, 22 runs: from 10 s (18 atoms, 40 k-points, cell with vacuum) to 4.0 min (42 atoms, 60 k-points, cell with vacuum) on 16 vCPUs, summing to 28 min.", "r²SCAN+rVV10 single point, 10 runs: from 15 s (12 atoms, 15 k-points, cell with vacuum) to 49 s (18 atoms, 40 k-points, cell with vacuum) on 4 vCPUs (Intel Xeon), summing to 4.4 min.", "r²SCAN+rVV10 relaxation in a fixed cell, 4 runs (28 k-points, cell with vacuum): from 14 s (12 atoms, 7 steps) to 28 s (18 atoms, 4 steps) on 16 vCPUs, summing to 83 s.", "r²SCAN+rVV10 single point with band energies, 2 runs (18 atoms, 40 k-points, bands at 33 k-points, cell with vacuum): 17 to 40 s each on 16 vCPUs.", "r²SCAN+rVV10 single point with band energies, 2 runs (6 atoms, bands at 1 k-point): 12 s (108 k-points) and 13 s (128 k-points) on 4 vCPUs (Intel Xeon).", "HSE06 single point with band energies (6 atoms, 108 k-points, bands at 6 k-points): 49 s on 16 vCPUs (Intel Xeon).", "HSE06 single point, 2 runs (12 atoms, 15 k-points, cell with vacuum): 16 to 40 s each on 16 vCPUs.", "Together these used 11 vCPU-hours.", "These runs were for 10 cuts of its faces together."]}}